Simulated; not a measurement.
{"formula": "Ba3ZnO4", "space_group": "R-3c", "property": "surface energy and band edges", "of": {"face": "(1 0 -1 1)", "termination": "half a plane of BaZnO, with Ba at 0.56 Å beneath it as cut"}, "method": {"name": "r²SCAN on a slab, with HSE06 for the band edges that are marked so", "program": "dft", "known_error": "In our tests on ten faces, ionisation energies were on average 0.4 eV off in HSE06 and 0.8 in r²SCAN, and up to 1.1 and 1.7 too low (MgO), and seven faces' affinities 0.3 and 0.4 eV off on average, and up to 0.9 and 1.2; the surface energy is untested."}, "notes": ["The band edges are the crystal's own, and leave out the face's states in the gap.", "The cut leaves half of one plane on each side, and a face that ends in a whole plane can have very different values.", "The cut breaks 19.1 Ba–O (2.76 to 2.84 Å) and 2.1 Zn–O (1.88 Å) bonds per nm², for the two new faces together.", "The slab is bare and stoichiometric. A learned potential (PET-OMat) chose its cut and starting positions, from which r²SCAN relaxed it, with its middle held. A reconstruction may have been missed.", "The remaining notes are on the crystal's structure and ground state.", "The gap in r²SCAN is typically 20 to 30% too narrow, by our tests."], "caution": "Some of these results are doubtful; see the notes after them.", "values": {"surface_energy_J_per_m2": 0.82, "ionisation_energy_eV": 3.4, "electron_affinity_eV": 0.88, "ionisation_energy_hse06_eV": 4.02, "electron_affinity_hse06_eV": 0.54, "gap_at_face_eV": 2.38, "empty_surface_states_below_conduction_bottom_eV": 0.14, "tensile_surface_stress_averaged_over_directions_N_per_m": 0.3, "outer_atoms_move_out_from_slab_middle_A": {"Zn": 0.43, "O": -0.06, "Ba": 0.03}}, "structure": {"cell": {"a": 7.904, "c": 16.534}, "sites": [["Ba", "18e", 0.4118, 0, 0.25], ["Zn", "6a", 0, 0, 0.25], ["O", "6b", 0, 0, 0], ["O", "18e", 0.7624, 0, 0.25]], "relaxed_in": "r²SCAN", "starting_structure": "a calculated one, made by putting other elements into a structure from the Materials Project or the Crystallography Open Database and relaxing it with the learned potential PET-OMat", "slab": {"atoms": 96, "thickness_A": 19.0, "surface_cell": {"a": 7.9, "b": 11.93, "gamma": 90.0}}}, "ground_state": {"method": "r²SCAN", "program": "dft", "energy_above_hull_meV_per_atom": 27, "magnetic_order": "none"}, "notes_on_the_results": {"notes": ["Relaxing moves O atoms by up to 2.3 Å, so the values are of a face that has rearranged, and may no longer end as it was cut.", "The lowest of the face's empty states lies only 1.02 eV under the vacuum level, and so may reach well outside the face.", "Another cut of this face gives 0.9 J/m²."]}, "run_times": {"this_property": ["The learned potential PET-OMat, first guess at the structure, which DFT may not use (16 atoms): 10 s on 4 vCPUs (AMD EPYC).", "The learned potential PET-OMat, screening and relaxations of candidate slabs, 3 runs (at most 128 atoms): from 70 s (1 face) to 9.0 min (13 faces) on 16 vCPUs (AMD EPYC), summing to 12 min.", "r²SCAN relaxation in a fixed cell, 2 runs (6 k-points, cell with vacuum, 5 steps): 4 s (48 atoms) and 5 s (64 atoms) on one H100 GPU.", "r²SCAN relaxation in a fixed cell (64 atoms, 6 k-points, cell with vacuum, 6 steps): 4.6 min on 4 vCPUs (Intel Xeon Platinum 8488C).", "r²SCAN single point, 3 runs: from 16 s (48 atoms, 6 k-points, cell with vacuum) to 49 s (64 atoms, 6 k-points, cell with vacuum) on 16 vCPUs (AMD EPYC), summing to 86 s.", "r²SCAN single point, 3 runs: from 15 s (16 atoms, 42 k-points) to 4.2 min (64 atoms, 6 k-points, cell with vacuum) on 4 vCPUs, summing to 5.0 min.", "r²SCAN relaxation in a fixed cell, 5 runs (6 k-points, cell with vacuum): from 58 s (80 atoms, 7 steps) to 97 s (96 atoms, 7 steps) on 16 vCPUs (AMD EPYC), summing to 6.3 min.", "r²SCAN single point, 9 runs (cell with vacuum): from 16 s (64 atoms, 2 k-points) to 58 s (96 atoms, 6 k-points) on 16 vCPUs (AMD EPYC), summing to 4.9 min.", "r²SCAN single point (32 atoms, 24 k-points): 25 s on 4 vCPUs (AMD EPYC).", "r²SCAN single point with band energies, 4 runs (6 k-points, cell with vacuum): from 66 s (80 atoms, bands at 14 k-points) to 2.6 min (96 atoms, bands at 14 k-points) on 16 vCPUs (AMD EPYC), summing to 7.5 min.", "r²SCAN single point with band energies, 2 runs (16 atoms, bands at 1 k-point): 6 s (3×3×3 k-mesh) and 8 s (50 k-points) on 4 vCPUs (AMD EPYC).", "HSE06 single point with band energies (16 atoms, 50 k-points, bands at 3 k-points): 26 s on 16 vCPUs (AMD EPYC).", "HSE06 single point, 4 runs (cell with vacuum): from 72 s (64 atoms, 2 k-points) to 2.2 min (64 atoms, 4 k-points) on 16 vCPUs (AMD EPYC), summing to 6.2 min.", "Together these used 11 vCPU-hours and 9 s of an H100.", "These runs were for 4 cuts of its faces together."]}}